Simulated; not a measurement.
{"formula": "CaPdIn4", "space_group": "Cmcm", "property": "phonon-limited electrical resistivity", "method": {"name": "Harmonic phonons and their coupling to the electrons by linear response in r²SCAN, without spin–orbit coupling, and then the Boltzmann equation, whose result our own script scales to the converged plasma energy", "program": "dft", "known_error": "In our tests it gave 0.35 to 1.6 times the measured resistivities of 37 compounds, and typically 0.85 times."}, "notes": ["The mesh of phonons stands for a supercell 13 Å wide. The electrons' smearing of 0.4 eV, with which the phonons were calculated, can hide a weak charge-density wave. For the sums over the Fermi surface, the phonons and their coupling were interpolated onto a much denser mesh.", "The resistivity that is given without an axis is the inverse of the conductivity's mean over directions, the mean free path is a mean too, and the plasma energy a root mean square.", "In our tests on 20 superconductors, λ in r²SCAN was typically 1.5 times the value inferred from experiment."], "caution": "Some of these results are doubtful; see the notes after them.", "structure": {"cell": {"a": 4.491, "b": 16.724, "c": 7.55}, "sites": [["Ca", "4c", 0, 0.3724, 0.25], ["Pd", "4c", 0, 0.7263, 0.25], ["In", "4a", 0, 0, 0], ["In", "4c", 0, 0.5655, 0.25], ["In", "8f", 0, 0.183, 0.0495]], "relaxed_in": "r²SCAN", "starting_structure": "a calculated one from the Materials Project"}, "values": {"resistivity_300K_microohm_cm": 16, "resistivity_by_axis_300K_microohm_cm": {"a": 12, "b": 21, "c": 17}, "resistivity_rise_300K_percent_per_K": 0.34, "resistivity_77K_microohm_cm": 3.3, "resistivity_of_8nm_wire_along_best_of_three_axes_300K_microohm_cm": 27, "current_weighted_mean_free_path_300K_nm": 11, "drude_lifetime_300K_fs": 11, "electronic_thermal_conductivity_by_wiedemann_franz_300K_W_per_m_K": 46, "plasma_energy_eV": 5.3, "plasma_energy_by_axis_eV": {"a": 6.0, "b": 4.5, "c": 5.1}, "root_mean_square_fermi_speed_1e6_m_per_s": 0.9, "states_of_both_spins_at_fermi_level_per_eV_per_atom": 0.31, "electron_phonon_coupling_lambda": 0.37, "transport_electron_phonon_coupling": 0.37, "phonon_energy_below_which_half_of_the_transport_coupling_lies_meV": 9.1, "phonon_energy_below_which_half_of_the_resistivity_at_77K_lies_meV": 8.2}, "ground_state": {"method": "r²SCAN", "program": "dft", "energy_above_hull_meV_per_atom": 11, "magnetic_order": "none"}, "notes_on_the_results": {"notes": ["In μΩ cm, the resistivity is 1207 times the transport coupling, λ_tr, over the square of the plasma energy in eV, times 0.98 for how fully 300 K excites the phonons, and times 1.00 for the rest: the current favours the states that scatter least, and the bands change within kT of the Fermi level. The rise with temperature and the value at 77 K are by Ziman's formula, which at 77 K lay 10 to 80% above the full Boltzmann equation in our tests.", "The wire is a square one along a, the best of three directions at right angles, whose walls scatter every electron diffusely. Wires in other directions may differ: in our two tests on cubic metals, they gave up to 7% more in NiAl, and about twice as much in ReO₃.", "The mean free path isn't scaled to the converged plasma energy, and its convergence with the mesh for the Fermi surface wasn't checked. With an eighth of the points on the mesh for the Fermi surface, the resistivity comes out within 1%, and the wire's differs by 1%. The full mesh's density of states is within 3% of the converged one. The phonons' own mesh wasn't refined. At q = (0, 0, 0.5), q = (0, 1, 0), q = (0.5, 0.5, 0) and q = (0.5, 0.5, 0.5) in the reciprocal axes of the cell that is given, where a distortion would double the primitive cell, the phonons are merely interpolated, so an instability there could be missed."]}, "run_times": {"this_property": ["r²SCAN single point, 2 runs (12 atoms): 15 s (45 k-points) and 29 s (360 k-points) on 4 vCPUs.", "r²SCAN relaxation (12 atoms, 160 k-points, 4 steps): 46 s on 4 vCPUs (Intel Xeon Platinum 8488C).", "r²SCAN DFPT electron–phonon coupling with its ground state, Boltzmann resistivity and Eliashberg equations (12 atoms, 162 k-points, 6-point q-mesh, 3,072-point fine k- and q-mesh): 54 min on 60 vCPUs (AMD EPYC).", "Together these used 54 vCPU-hours."]}}